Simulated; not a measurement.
{"formula": "NiAlCr4S8", "space_group": "F-43m", "property": "dielectric response", "method": {"name": "r²SCAN finite displacements for the vibrations and the Born charges, by forces and Berry phases, and HSE06 perturbation theory for the electronic permittivity, at 0 K, in its magnetic order and averaged over that order's domains", "program": "dft", "known_error": "In our tests of this method on magnetic insulators in which HSE06 gave a value, most of them with a U, the electronic permittivity was typically 5% from the measured one (12 crystals, whose mean errors reached 10%), and the static one typically 7% (15, many measured at room temperature, whose mean errors reached 21%)."}, "notes": ["Perturbation theory here doesn't take r²SCAN with spin, so the electronic permittivity is HSE06's, on the same structure.", "The indices and the reflectance, at normal incidence, hold well below the gap and above the vibrations, and the polarisability is by Clausius and Mossotti's relation.", "Tensors have x along a and y in the plane of a and b, and a Born tensor is that of the atom at its site's listed position, with a row for each direction of the field. An element's sites are numbered in the structure's order.", "The listed frequencies are harmonic, at Γ and transverse, with each degenerate set given once. Stability away from Γ wasn't calculated.", "The static permittivity is for a cell that keeps its shape, so it leaves out any part from a piezoelectric strain.", "The remaining notes are on the crystal's structure and ground state.", "r²SCAN's large moments can open a gap in a chalcogenide or pnictide of Fe, Co or Ni that is really a metal, as FeSe is, though a real gap may also be over twice as wide.", "r²SCAN can choose the wrong magnetic order, or give one to a crystal that really has none."], "caution": "Some of these results are doubtful; see the notes after them.", "structure": {"cell": {"a": 9.886}, "sites": [["Ni", "4a", 0, 0, 0], ["Al", "4c", 0.25, 0.25, 0.25], ["Cr", "16e", 0.6303, 0.6303, 0.6303], ["S", "16e", 0.3828, 0.3828, 0.3828], ["S", "16e", 0.8699, 0.8699, 0.8699]], "relaxed_in": "r²SCAN", "starting_structure": "a guess, made by putting other elements into another crystal's structure, and relaxing or resizing it with learned potentials"}, "values": {"static_permittivity": 10.7, "electronic_permittivity": 8.55, "ionic_permittivity": 2.12, "refractive_index": 2.92, "principal_refractive_indices": [2.924, 2.924, 2.924], "birefringence": 0.0, "reflectance_below_the_gap": 0.24, "electronic_polarisability_Å3_per_formula_unit": 41.3, "static_permittivity_tensor": [[10.7, 0, 0], [0, 10.7, 0], [0, 0, 10.7]], "electronic_permittivity_tensor": [[8.55, 0, 0], [0, 8.55, 0], [0, 0, 8.55]], "born_charges_e": [{"site": "Ni", "mean": -0.16}, {"site": "Al", "mean": 3.16}, {"site": "Cr", "mean": 2.07, "tensor": [[2.07, 0.51, 0.51], [0.51, 2.07, 0.51], [0.51, 0.51, 2.07]]}, {"site": "S1", "mean": -1.95, "tensor": [[-1.95, -0.25, -0.25], [-0.25, -1.95, -0.25], [-0.25, -0.25, -1.95]]}, {"site": "S2", "mean": -0.87, "tensor": [[-0.87, 0.37, 0.37], [0.37, -0.87, 0.37], [0.37, 0.37, -0.87]]}], "infrared_active_frequencies_cm-1": [141, 172, 259, 311, 328, 391, 421], "permittivity_that_each_adds": [0.0, 0.01, 0.17, 0.2, 0.92, 0.0, 0.83], "other_optical_frequencies_cm-1": [144, 204, 240, 254, 271, 311, 316, 390, 397], "highest_polar_longitudinal_frequency_cm-1": 445}, "ground_state": {"method": "r²SCAN", "program": "dft", "energy_above_hull_meV_per_atom": 0, "magnetic_order": "antiferromagnetic"}, "notes_on_the_results": {"notes": ["Of the 2.12 that the ions add to the mean permittivity, 0.92 comes from the vibration at 328 cm⁻¹ (kinetic energy 56% S and 44% Cr), 0.83 from that at 421 cm⁻¹ (51% Al and 48% S) and 0.20 from that at 311 cm⁻¹ (82% S and 11% Cr). The lowest vibration that adds 0.1 or more is at 259 cm⁻¹ (41% S, 35% Cr and 17% Ni), and adds 0.17. The polar vibrations' mean frequency, weighted by what each adds and taken over inverse squares, is 345 cm⁻¹.", "The lowest optical vibration's kinetic energy is 48% Ni, 27% Cr and 25% S, and the highest one's 51% Al and 48% S.", "Where the gap without exact exchange is narrow or closed, as it is here, HSE06's electronic permittivity can be far off.", "Whether it has a gap depends on its magnetic state, since it is a metal in at least one other that was tried.", "For comparison, the crystal was relaxed again and calculated wholly in PBEsol, with a U of 2.8 eV on Cr and 6.2 eV on Ni. Its volume there is 0.4% larger. Its gap on the k-mesh is then 1.10 eV. That gives a mean electronic permittivity of 9.94 and a static one of 11.7, with the lowest vibration at 130 cm⁻¹. That relaxation, and any run in PBEsol with phonons or Berry phases, count in this record's times, but not in its values.", "The remaining notes are on the crystal's structure and ground state.", "In its magnetic order, a distortion strains the crystal by up to 1.9% and shifts atoms by up to 0.08 Å, which is averaged out in the structure that is given."]}, "run_times": {"this_property": ["r²SCAN finite-difference Γ-point phonons with their ground state (28 atoms, 64 k-points, spin-polarised): 9.8 min on 16 vCPUs (AMD EPYC).", "r²SCAN single point with Berry-phase polarisation, 17 runs (28 atoms, 144 k-points, spin-polarised): 26 s to 2.1 min each on 16 vCPUs (AMD EPYC), summing to 25 min.", "HSE06 single point (28 atoms, 3×3×3 k-mesh, spin-polarised): 42 s on 16 vCPUs (AMD EPYC).", "HSE06 DFPT permittivity and Born charges with their ground state (28 atoms, 3×3×3 k-mesh, further k-points of its own for the field's response, spin-polarised): 17 min on 32 vCPUs (AMD EPYC).", "PBEsol+U single point, 2 runs (28 atoms, 36 k-points, spin-polarised): 25 to 27 s each on 4 vCPUs (AMD EPYC).", "PBEsol+U single point (28 atoms, 96 k-points, spin-polarised): 21 s on 16 vCPUs (AMD EPYC).", "PBEsol+U search for the lowest filling of the orbitals (28 atoms, 8 k-points, spin-polarised, light settings): 89 s on 4 vCPUs (AMD EPYC).", "PBEsol+U relaxation (28 atoms, 36 k-points, spin-polarised, 6 steps): 18 s on 16 vCPUs (AMD EPYC).", "PBEsol+U single point with band energies, 6 runs (28 atoms, 96 k-points, spin-polarised): from 17 s (bands at 3 k-points) to 40 s (bands at 33 k-points) on 16 vCPUs (AMD EPYC), summing to 2.5 min.", "PBEsol+U DFPT Γ-point phonons, permittivity and Born charges with their ground state (28 atoms, 64 k-points, 240-point k-mesh for the field's response in a reduced basis, spin-polarised): 1.7 h on 32 vCPUs (Intel Xeon).", "Together these used 73 vCPU-hours."]}}